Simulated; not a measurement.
{"film": "amorphous InGaZnO₄ (cooled at 270 K/ps)", "defect": "one added H", "method": "Plane-wave PAW DFT in VASP 6.6.1, with the potentials In_d, Ga_d_GW, Zn, O and H, at 450 eV, in a periodic amorphous cell of about 72 metal atoms, made self-consistent at the one k-point (¼, ¼, ¼). Each run begins with a rough one in PBEsol, which in a charged cell gives a BRMIX warning, as it starts from neutral atoms. Every run is a single point at a structure that r²SCAN relaxed in our DFT code, in a cell that a learned potential had quenched. A defect's structure is a minimum from a search about one site. It needn't be the lowest there, nor its charge the stable one. The cell has one defect for about 100 O, and a uniform background cancels any charge. Its O are matched to the perfect film's by the least movement, which also names any vacant site, and a distance from the defect is from the nearest of that site and its H. r²SCAN and LAK are meta-GGAs, and HSE06 is a screened hybrid. A shift is a core electron's binding energy, as XPS sees it, less its element's mean in the perfect cell. An initial-state shift has no hole, and is that of the depth of r²SCAN's 1s level, for the metals too. A shift with the hole comes from the cost in total energy of taking an electron from one atom's O 1s, In 3d, Ga 2p or Zn 2p shell and out of the cell, while the valence electrons relax, without spin, and the atoms and the other core electrons are held. That cost less the 1s level's depth is set against its mean over eight O, or two atoms of that metal, drawn at random from the perfect cell, and the difference is added to the initial-state shift. A defect's cell is aligned with the perfect one on the levels of the half of the atoms that lie furthest from the defect. The atoms described are any hydroxyl's O, the nearest metal to any H on metal and, where electrons are trapped, the nearby metal or pair of metals whose spheres gain most s electrons in r²SCAN. Beside an H, those must also match the metals that hold the electrons in our DFT code. If that leaves no O or no metal, the most changed one is added, which is that within 4 Å whose 1s level the defect moves most, up or down. In, Ga and Zn count as bonded to O within 2.65, 2.35 and 2.5 Å, and to H within 2.45, 2.2 and 2.25, and H to O within 1.3.", "film's_making": "The film is modelled by 8 cubic, periodic and stoichiometric cells of 168 atoms, with no surface and no hydrogen of their own. A learned potential cooled each from a melt, at 270 K/ps from 1,900 to 700 K, at no pressure. r²SCAN relaxed the cells to zero pressure, though a cube keeps a shear stress of about 1 GPa, and aged them: it put a vacancy (neutral, and +2) or a proton at each O, or a hydride beside each metal atom, relaxed, undid that and relaxed again, and kept any form that was over 0.04 eV lower with no O–O or metal–metal bond. A wider search can still find lower ones. A sputtered or ALD film isn't made so, and its structure may differ.", "known_errors": "An initial-state shift can have the wrong sign beside a defect: in our first 450 or so defects, r²SCAN's hole added 0.4 to 1.0 eV at a hydroxyl, and took 0.3 to 1.0 eV from a metal with trapped electrons, 0.2 ± 0.1 from a hydride's metal and 0.1 ± 0.2 from an O beside a vacancy. Beside a charged defect that was alone, with no free carriers, the shifts would be roughly 0.2 eV higher for each positive charge and lower for each negative one, which can be 100% of them, and that isn't added. The few drawn atoms leave the zero of the shifts with a hole unsure by about 0.04 eV, or 8% of a shift of 0.5 eV. In five defects' cells, a cutoff of 600 eV or four k-points moved r²SCAN's shifts by at most 0.01 eV, or 2% of their mean size. Between gases, such shifts were within about 5% of those of PySCF with all electrons, though each metal had only two or three gases. No larger cell was tried, and no second code has repeated a film.", "lab_check": "Against hydroxyls' measured O 1s shifts in eight crystalline hydroxides and oxyhydroxides, r²SCAN's were 14% (0.16 eV) off on average, mostly too small, which passes our bar of 25%. LAK's and HSE06's were 12% off. In amorphous InGaZnO₄, ZnGa₂O₄ and ZnAl₂O₄, seven separations of O 1s from a metal's line, less the same in that metal's own oxide, were 92% (0.23 eV) off in r²SCAN, which misses that bar, though the sources themselves scatter by 0.1 to 0.3 eV. The shifts of metal–metal bonds in GaSe and InSe had the right sign and were 33% too small, but are too few for a test. No shift at a vacancy or a hydride was checked.", "series": "XPS shifts: added H atoms in amorphous InGaZnO₄ (cooled at 270 K/ps)", "cell": {"name": "cell 1, site 118", "atoms_with_no_defect": "In24 Ga24 Zn24 O96", "side_Å": 13.06, "film's_density_g/cm³": 5.75}, "charge": "−1", "hydrogen_is": "a hydroxyl", "atoms_within_4_Å_of_the_defect_or_described_below,_by_their_numbers_in_this_cell,_xyz_in_Å": "H 168: 0.00 0.00 0.00; O 122: -0.48 0.34 0.77; O 87: 0.38 0.15 -2.04; Zn 61: 1.29 1.71 -1.20; O 135: 2.06 -1.48 0.17; In 20: -1.85 1.93 0.33; O 114: 2.03 1.71 0.56; Ga 45: 1.76 -1.25 2.01; In 8: 0.73 1.87 2.25; In 17: -1.65 -2.11 1.44; Ga 30: -1.32 0.32 -2.77; O 104: -0.30 3.05 -0.90; O 118: -0.85 -3.11 -0.35; O 110: 0.19 -2.15 2.44; O 162: -2.33 1.54 -1.73; Ga 37: 1.33 -1.27 -2.81; Zn 55: 1.15 -3.14 -0.38; O 80: 1.44 0.19 3.18; O 82: -1.28 2.36 2.35; O 160: -1.67 -1.43 -3.04; Ga 39: -1.96 -2.79 -1.78; In 13: -3.78 -0.95 0.03; O 115: -3.60 1.07 1.19; Ga 31: 3.71 -1.17 -0.74; O 109: 1.14 -3.03 -2.34", "about_this_form": ["In r²SCAN this form's highest filled level lies over the conduction edge or within 0.3 eV of it, so in a larger cell the band may take its electrons.", "Its H is bonded as at charge +1, and metals nearby trap the two further electrons. Except in Ga-rich films with no In, such forms nearly always lie over their site's form at +1 in HSE06, even with the Fermi level at the conduction edge."], "atoms": [{"line": "O 1s of atom 122", "is": "a hydroxyl's O", "neighbours_(and_how_many_O_each_metal_has)": "In at 2.14 Å (6 O), In at 2.45 Å (6 O); H at 0.970 Å", "from_the_defect_Å": 0.97, "in_the_perfect_film": "In at 2.12 Å (5 O), In at 2.17 Å (5 O), In at 2.18 Å (6 O)", "moved_from_there_Å": 1.67, "initial-state_shift_in_r²SCAN_eV": 0.06, "of_which_the_change_from_the_perfect_film_eV": 0.45, "shift_with_the_hole_eV": {"r²SCAN": 0.49, "LAK": 0.64, "HSE06": 0.44}}, {"line": "In 3d of atom 13", "is": "a metal with a share of the trapped electrons", "neighbours": "O at 2.10, 2.17, 2.20 and 2.34 Å; nearest metal In at 2.80 Å", "from_the_defect_Å": 3.9, "in_the_perfect_film": "O at 2.05, 2.09, 2.10, 2.12 and 2.22 Å; nearest metal Zn at 2.92 Å", "moved_from_there_Å": 0.33, "s_electrons_gained_in_r²SCAN": 0.13, "initial-state_shift_in_r²SCAN_eV": 0.1, "of_which_the_change_from_the_perfect_film_eV": 0.16, "shift_with_the_hole_eV": {"r²SCAN": -0.54, "LAK": -0.57, "HSE06": -0.61}}, {"line": "In 3d of atom 17", "is": "a metal with a share of the trapped electrons", "neighbours": "O at 2.10, 2.19, 2.19 and 2.20 Å; nearest metal In at 2.80 Å", "from_the_defect_Å": 3.04, "in_the_perfect_film": "O at 2.10, 2.13, 2.14, 2.15 and 2.17 Å; nearest metal In at 3.19 Å", "moved_from_there_Å": 0.11, "s_electrons_gained_in_r²SCAN": 0.11, "initial-state_shift_in_r²SCAN_eV": -0.17, "of_which_the_change_from_the_perfect_film_eV": -0.13, "shift_with_the_hole_eV": {"r²SCAN": -0.76, "LAK": -0.81, "HSE06": -0.85}}], "other_atoms_within_4_Å": {"columns": "the atom (and its neighbours), its distance from the defect in Å, its initial-state shift in r²SCAN, and the change in that from the perfect film, in eV", "rows": ["O 87 (Ga2Zn) 2.08 0.42 0.22", "Zn 61 (4 O) 2.46 0.10 0.06", "O 135 (Ga2Zn) 2.54 0.34 0.06", "In 20 (6 O) 2.69 -0.14 -0.35", "O 114 (In2Zn) 2.71 -0.40 -0.27", "Ga 45 (4 O) 2.95 -0.18 -0.15", "In 8 (6 O, was 5 O) 3.02 -0.16 -0.22", "Ga 30 (4 O) 3.09 0.28 0.08", "O 104 (In2GaZn) 3.20 0.59 -0.02", "O 118 (In2GaZn) 3.25 0.20 -0.05", "O 110 (In2Ga) 3.26 -0.34 -0.07", "O 162 (In2GaZn) 3.29 0.76 -0.01", "Ga 37 (4 O) 3.36 0.04 0.12", "Zn 55 (4 O) 3.36 0.09 0.05", "O 80 (In2Ga) 3.50 -0.17 -0.16", "O 82 (In3Zn) 3.57 -0.36 -0.52", "O 160 (InGa2) 3.75 0.12 0.03", "Ga 39 (4 O) 3.84 -0.18 -0.04", "O 115 (In2GaZn) 3.94 0.00 -0.20", "Ga 31 (4 O) 3.95 -0.11 0.11", "O 109 (InGaZn) 4.00 -0.09 0.01"]}, "initial-state_shifts_in_r²SCAN_of_the_cell's_95_O_other_than_a_hydroxyl's": {"mean_change_from_the_perfect_film_of_the_12_within_4_Å_eV": -0.08, "greatest_eV": {"here": 0.76, "at_the_same_sites_in_the_perfect_film": 0.82}, "number_over_+0.8_eV": {"here": 0, "at_the_same_sites_in_the_perfect_film": 1}}, "rough_addition_to_the_shifts_beside_the_defect_if_it_were_alone,_with_no_background_or_free_carriers,_as_a_point_charge_in_the_film's_calculated_static_permittivity_eV": -0.21, "mean_seconds_for_one_hole_on_16_vCPUs,_with_the_last_two_starting_from_r²SCAN's_orbitals": {"the start in PBEsol": 269, "r²SCAN": 434, "LAK": 526, "HSE06": 2491}, "run_times": ["r²SCAN ground state, with core levels and field gradients, in VASP, 2 runs (168 to 169 atoms): 778 to 793 s each on 16 vCPUs (AMD EPYC).", "single points with a core hole in r²SCAN, then LAK, then HSE06, in VASP, 3 runs (169 atoms): 3,307 to 4,090 s each on 16 vCPUs (AMD EPYC, Intel Xeon).", "LAK ground state, with core levels and field gradients, in VASP (169 atoms): 774 s on 16 vCPUs (AMD EPYC).", "HSE06 ground state, with core levels and field gradients, in VASP (169 atoms): 2,908 s on 16 vCPUs (Intel Xeon)."]}